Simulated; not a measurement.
{"step": "cyclo[C(CH2CH3)(O)CCHCHCH]* → cyclo[C(CH2CH3)(O)CCCHCH]* + H*", "face": "Ru(10-15)", "about": "Part of a network of reactions for the thermal atomic layer deposition of Ru on itself. The slab was cut from the crystal at rev-vdW-DF2's lattice (a = 2.711, c = 4.276 Å), and is 7.2 Å thick, with its lowest 50% of atoms held. It has narrow (0001) terraces, between steps of both close-packed sorts. In rev-vdW-DF2's tests of this slab with Cl, CO and an adatom, a finer k-mesh than the energies' moved an energy of adsorption by up to 0.01 eV (0.6%), a wider cell (where the site was the same) by 0.01 eV (0.6%), and more held layers by 0.13 eV (7.0%), where the percentages are of those energies' mean size.", "method": "Plane-wave PAW DFT in our DFT code. rev-vdW-DF2 made the structures and vibrations, from starts that learned potentials proposed, and r²SCAN+rVV10, optB88-vdW and RPBE are single points on those structures. optB88-vdW is close kin to rev-vdW-DF2, so their agreement shows little, and RPBE has no dispersion, so it binds large fragments too weakly. A star marks what is adsorbed. Each fragment is alone in its cell on a clean face, where a film that grows is crowded and rough. Energies are electronic, with no zero-point energy unless they say so. The slab is Ru80, with its lowest 40 atoms held, in a cell of 1.35 nm² by 25 Å, with a dipole correction. Its k-mesh is 2×2 shifted for structures and 3×3 for energies, which are extrapolated from a Gaussian smearing of 0.2 eV. Each energy had a search for lower electronic states. rev-vdW-DF2's also tested for a magnet, and the other methods have spin only where it found one. Wavenumbers are with the slab held still, so by the reduced mass the stretch of a bond to one of its atoms is too low, by up to about half where that atom is much the lighter. Reactants and products are each at their lowest found, and apart, from runs that aren't among those timed here. Atoms count as bonded within 1.22 times the sum of their covalent radii plus 0.1 Å, and hollows of different stacking aren't told apart.", "search": "The learned potential PET-MAD began 18 scans and 40 guesses with the bonds half made, and refined the lowest, which it also tried at 24 other places. Another learned potential climbed from 32 copies of the lowest tops. DFT tried 3 of the lowest paths, and a lower one may exist. Moves between sites and conformers are taken to be faster than the step. One calculator jumped between all these structures, which is the likely cause of any warning on its trajectory's energy.", "known_errors": ["Against 15 barriers of small molecules on Ru, Rh, Ir and NiAl, derived from measurements (three are those of functionals that match molecular beams, one of them RPBE), the mean absolute error was 0.41 eV (46% of the mean size) in rev-vdW-DF2, 0.50 (55%) in r²SCAN+rVV10, 0.35 (39%) in optB88-vdW and 0.16 (18%) in RPBE. On average rev-vdW-DF2 put the 7 from the gas 0.56 eV (77%) too low, the 5 splittings on the surface 0.29 eV (31%) too low and the 3 recombinations 0.28 eV (22%) too high. In rev-vdW-DF2, 29 differences between them of over 0.2 eV (0.87 on average) were 58% off, and 86% had the right sign. So rev-vdW-DF2 missed our pass mark (0.2 eV and 25%, with differences under 50% off and 85% right in sign). RPBE met it. Trends between faces are barely tested. No measured case had a halogen, a precursor or a large ligand, or was on Mo or a silicide.", "A random 162 steps were searched again on PET-MAD alone, about three times as hard and from another seed. In rev-vdW-DF2 its top was over 0.1 eV lower (about 14% of a typical barrier) in 24, and that much higher in 11. Only 10 of the lower ones were converged saddles that lead to the products, and those were at most 0.5 eV lower.", "As a test of the program alone, VASP made r²SCAN+rVV10 single points on the same structures for 1099 steps of smaller fragments without spin. Its barriers differed from our DFT code's by a mean 0.004 eV (0.6% of their mean size), and by at most 0.03."], "outcome": "The top is a saddle that was converged on DFT's forces, with a negative curvature along its mode. DFT relaxations from its two sides gave the structures before and after it. Those could stop at 0.05 eV/Å, so either may be a shelf and no true minimum.", "top_above_the_reactants_eV": {"rev-vdW-DF2": 0.47, "r²SCAN+rVV10": 0.47, "optB88-vdW": 0.55, "RPBE": 0.45, "range": "0.10 eV, 21% of their mean size (0.08 eV without RPBE)"}, "reaction_energy_eV": {"rev-vdW-DF2": -0.21, "r²SCAN+rVV10": -0.26, "optB88-vdW": -0.15, "RPBE": -0.25, "range": "0.11 eV, 51% of their mean size (0.11 eV without RPBE)", "signs": "agree"}, "rates": {"about": "By transition-state theory, at kT/h over the highest in free energy of the top and the two sides, with no tunnelling, diffusion or count of equivalent paths. Where two fragments meet, a constant is per site, and is to be multiplied by both coverages. The adsorbate's atoms vibrate harmonically on a rigid slab, with imaginary modes and those under 50 cm⁻¹ raised to that, which understates the entropy of what is loosely bound.", "°C": [200, 300, 400], "forward": {"rev-vdW-DF2_zero_point_change_to_the_top_eV": -0.16, "rev-vdW-DF2_prefactor_over_the_top_at_300_°C_per_s": "8.9e+12", "log10_rate_constant_per_s": {"rev-vdW-DF2": [9.5, 10.2, 10.6], "r²SCAN+rVV10": [9.5, 10.2, 10.7], "optB88-vdW": [8.7, 9.5, 10.1], "RPBE": [9.8, 10.4, 10.9], "range": [1.1, 0.9, 0.8], "range_without_RPBE": [0.8, 0.7, 0.6]}}, "backward": {"rev-vdW-DF2_zero_point_change_to_the_top_eV": -0.01, "rev-vdW-DF2_prefactor_over_the_top_at_300_°C_per_s": "6.5e+12", "log10_rate_constant_per_s": {"rev-vdW-DF2": [5.6, 6.9, 7.8], "r²SCAN+rVV10": [5.1, 6.5, 7.5], "optB88-vdW": [5.5, 6.8, 7.7], "RPBE": [5.4, 6.8, 7.7], "range": [0.5, 0.4, 0.3], "range_without_RPBE": [0.5, 0.4, 0.3]}}}, "in_rev-vdW-DF2": {"apart": {"cyclo[C(CH2CH3)(O)CCHCHCH]*": "O to 2 Ru; C to 2 Ru; C to 1 Ru (×3)", "cyclo[C(CH2CH3)(O)CCCHCH]*": "O to 2 Ru; C to 2 Ru (×2); C to 1 Ru (×2)", "H*": "H to 2 Ru"}, "along_the_path": {"before": {"eV_against_the_top_on_the_structures_mesh": -0.42, "parting_C11–H12_Å": 1.13, "bonded": "O to 2 Ru; C to 2 Ru (×2); C to 1 Ru (×2)"}, "top": {"eV_against_the_top_on_the_structures_mesh": 0.0, "parting_C11–H12_Å": 1.6, "bonded": "O to 2 Ru; C to 2 Ru (×2); H to 1 Ru; C to 1 Ru (×2)"}, "after": {"eV_against_the_top_on_the_structures_mesh": -0.64, "parting_C11–H12_Å": 2.98, "bonded": "O to 2 Ru; C to 2 Ru (×2); H to 3 Ru; C to 1 Ru (×2)"}}, "at_the_top": {"bonds_to_the_slab_Å": {"O9–Ru(s)": [2.01, 2.24], "C10–Ru(s)": [2.0, 2.24], "C11–Ru(s)": [2.11, 2.16], "H12–Ru(s)": [1.68], "C13–Ru(s)": [2.29], "C15–Ru(s)": [2.13]}, "own_bonds_Å": {"C1–C5": 1.53, "C5–C8": 1.54, "C8–O9": 1.45, "C8–C10": 1.51, "C10–C11": 1.42, "C11–C13": 1.49, "C8–C15": 1.54, "C13–C15": 1.46}, "bader_charge_e": -1.21, "bader_charges_e": {"C1": 0.03, "C5": 0.05, "C8": 0.46, "O9": -0.95, "C10": -0.27, "C11": -0.26, "C13": -0.14, "C15": -0.16}, "work_function_eV": {"clean": 4.87, "with_it": 4.45}, "d_band_centre_of_the_bonded_atoms_when_clean_eV": -1.46, "largest_move_of_a_slab_atom_Å": 0.16, "wavenumbers_cm-1": "835i 80 93 148 169 207 242 271 279 334 369 411 450 472 501 563 586 652 713 742 773 836 881 922 933 977 995 1010 1041 1105 1138 1219 1232 1238 1265 1296 1360 1419 1445 1451 1781 2922 2940 2961 2969 3002 3014 3031", "structure_Å": "C1 0.00 0.00 3.52; H2 0.77 -0.73 3.81; H3 -0.48 0.36 4.44; H4 -0.76 -0.53 2.92; C5 0.59 1.17 2.73; H6 1.31 1.74 3.35; H7 -0.21 1.87 2.44; C8 1.31 0.77 1.44; O9 1.63 2.01 0.75; C10 0.44 -0.07 0.53; C11 0.85 -1.43 0.54; H12 -0.21 -2.55 0.98; C13 2.15 -1.52 1.27; H14 2.46 -2.42 1.82; C15 2.50 -0.17 1.69; H16 3.13 0.00 2.57; Ru(s) 1.06 2.04 -1.41; Ru(s) 3.40 2.23 -0.16; Ru(s) 1.34 -0.68 -1.43; Ru(s) -1.06 0.39 -0.70; Ru(s) -0.66 -2.34 -0.63; Ru(s) 3.66 -0.46 -0.08"}}, "run_times": ["a search for a fragment's poses with the learned potential PET-MAD (96 atoms): 886 s on 16 vCPUs (Intel Xeon).", "a search for a step's saddles with the learned potential PET-MAD (96 atoms): 718 s on 16 vCPUs (AMD EPYC).", "rev-vdW-DF2 search for a saddle and its ends in our DFT code, with the learned potential PET-MAD choosing the steps (96 atoms): 2,230 s on 16 vCPUs (Intel Xeon).", "rev-vdW-DF2 relaxation of a slab in our DFT code (80 atoms): 45 s on 16 vCPUs (AMD EPYC).", "rev-vdW-DF2 single point on a slab in our DFT code, with a search for lower electronic states, 3 runs (80 to 96 atoms): 31 to 485 s each on 16 vCPUs (AMD EPYC).", "r²SCAN+rVV10 single point on a slab in our DFT code, with a search for lower electronic states, 2 runs (80 to 96 atoms): 170 to 296 s each on 16 vCPUs (AMD EPYC).", "optB88-vdW single point on a slab in our DFT code, with a search for lower electronic states, 2 runs (80 to 96 atoms): 45 to 86 s each on 16 vCPUs (AMD EPYC, Intel Xeon).", "RPBE single point on a slab in our DFT code, with a search for lower electronic states, 2 runs (80 to 96 atoms): 39 to 134 s each on 16 vCPUs (AMD EPYC, Intel Xeon).", "searches for saddles and their ends with a learned potential, and not DFT (96 atoms): 22 s on one shared H100.", "rev-vdW-DF2 force constants of an adsorbate by finite differences in our DFT code, 3 runs (96 atoms): 681 to 2,237 s each on 16 vCPUs (AMD EPYC, Intel Xeon)."]}